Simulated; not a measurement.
{"formula": "Li2NbO3", "space_group": "C2/m", "property": "electronic permittivity and Born charges", "method": {"name": "HSE06 perturbation theory, with the ions held, on the structure from r²SCAN", "program": "dft", "known_error": "In our tests of HSE06 on 19 crystals without moments, the electronic permittivity was typically 2% from the measured one, and at worst 35% too low."}, "notes": ["The indices and the reflectance, at normal incidence, hold well below the gap and above the vibrations, and the polarisability is by Clausius and Mossotti's relation. A single permittivity is a mean over directions, and the single index and the reflectance follow from the mean electronic permittivity. The principal indices are listed lowest first, and the birefringence is their spread.", "Tensors have x along a and y in the plane of a and b, and a Born tensor is that of the atom at its site's listed position, with a row for each direction of the field. An element's sites are numbered in the structure's order.", "The structure's stability wasn't tested in HSE06."], "caution": "Some of these results are doubtful; see the notes after them.", "values": {"electronic_permittivity": 4.66, "refractive_index": 2.16, "principal_refractive_indices": [1.835, 2.119, 2.474], "birefringence": 0.639, "reflectance_below_the_gap": 0.135, "electronic_polarisability_Å3_per_formula_unit": 7.51, "electronic_permittivity_tensor": [[4.46, 0, -0.19], [0, 6.12, 0], [-0.19, 0, 3.4]], "born_charges_e": [{"site": "Li1", "mean": 1.15, "tensor": [[0.74, 0, -0.09], [0, 1.13, 0], [-0.08, 0, 1.59]]}, {"site": "Li2", "mean": 1.04, "tensor": [[1.36, 0, 0.13], [0, 1.21, 0], [-0.01, 0, 0.54]]}, {"site": "Li3", "mean": 1.29, "tensor": [[1.21, 0, -0.06], [0, 1.07, 0], [0.07, 0, 1.6]]}, {"site": "Nb", "mean": 4.02, "tensor": [[5.57, 0, -0.68], [0, 3.51, 0], [-0.57, 0, 2.99]]}, {"site": "O1", "mean": -1.63, "tensor": [[-1.84, 0, -0.5], [0, -1.11, 0], [-0.37, 0, -1.94]]}, {"site": "O2", "mean": -2.39, "tensor": [[-3.0, -0.71, 0.61], [-1.52, -2.31, -0.17], [0.46, -0.19, -1.86]]}]}, "structure": {"cell": {"a": 5.215, "b": 8.829, "c": 5.223, "beta": 107.83}, "sites": [["Li", "2a", 0, 0, 0], ["Li", "2d", 0, 0.5, 0.5], ["Li", "4g", 0, 0.3435, 0], ["Nb", "4h", 0, 0.1494, 0.5], ["O", "4i", 0.2538, 0, 0.7631], ["O", "8j", 0.237, 0.1733, 0.2733]], "relaxed_in": "r²SCAN", "starting_structure": "a calculated one from the Open Quantum Materials Database"}, "ground_state": {"method": "r²SCAN", "program": "dft", "energy_above_hull_meV_per_atom": 76, "magnetic_order": "none"}, "notes_on_the_results": {"notes": ["Where the gap without exact exchange is narrow or closed, as it is here, HSE06's electronic permittivity can be far off.", "The remaining notes are on the crystal's structure and ground state.", "At its size, the gap in r²SCAN is typically 20 to 40% too narrow, by our tests, and can be under half the real one."]}, "run_times": {"this_property": ["HSE06 single point (12 atoms, 84 k-points): 17 s on 16 vCPUs (Intel Xeon).", "HSE06 DFPT permittivity and Born charges with their ground state (12 atoms, 84 k-points, further k-points of its own for the field's response): 72 s on 16 vCPUs (Intel Xeon).", "Together these used 24 vCPU-minutes."]}}